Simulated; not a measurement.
{"formula": "MgI2", "space_group": "P-3m1", "property": "a structure, formation energy and energy above competing phases from up to four learned potentials", "method": {"name": "a look by learned potentials, starting from the crystal as relaxed in r²SCAN+rVV10", "program": "UPET 0.3.1; MACE 0.3.16; ASE 3.30", "run_in": "the learned potential PET-MAD", "as_run": ["Learned potentials relaxed the crystal again, with its symmetry kept, so the structure and all values here come from their relaxations and not from DFT's. They give no moments and no gap. This is PET-MAD's structure."], "in_general": "Up to four learned potentials, and not DFT, relax the crystal, its elements and its likeliest competing phases: PET-MAD 1.6 and PET-OMATPES, which learned r²SCAN, and PET-OMat and MACE-MPA-0, which learned PBE. The first that suits it gives the values. None has dispersion or tells magnetic orders apart. For nine in ten dense, nonmagnetic crystals, volume was within 1% of r²SCAN's, and energy above competing phases within 25 meV per atom. ASE relaxes each structure, and our own scripts compare their energies. A gas is taken as a solid, with a fixed correction to r²SCAN's gas in the potentials that learned that functional.", "caveats": ["This crystal's bonds form no network in three dimensions. If its parts are held together only weakly, the volume can be far off, since the energy then changes little with the gaps between them and no potential has dispersion."]}, "notes": ["potential | learned from | space group | volume (Å³ per atom) | formation energy (eV per atom) | height above the lowest mixture (meV per atom) | height above the formula's lowest other listed structure (meV per atom)", "This crystal's bonds form no network in three dimensions. If its parts are held together only weakly, the volume can be far off, since the energy then changes little with the gaps between them and no potential has dispersion.", "Fixed settings of the potentials' relaxations of a crystal and its competing phases, unless a run says otherwise: BFGS moves the atoms and the cell together, in steps of up to 0.15 Å, until the forces are under 0.003 eV/Å or ten energies in a row lie within 0.04 meV per atom. It stops after 300 steps, or fewer in a cell of over 20 atoms, and has then settled only if its energy moved by under 2 meV per atom in the last fifth of those steps."], "structure": {"cell": {"a": 4.154, "c": 6.881}, "sites": [["Mg", "1a", 0, 0, 0], ["I", "2d", "1/3", "2/3", 0.2425]], "relaxed_in": "r²SCAN+rVV10", "starting_structure": "a measured one from the Crystallography Open Database"}, "values": {"volume_in_a_learned_potential_at_its_own_relaxed_structure_in_Å³_per_atom": 35.63, "formation_energy_in_a_learned_potential_at_its_own_relaxed_structures_in_eV_per_atom": -1.235, "energy_above_competing_phases_in_a_learned_potential_at_its_own_relaxed_structures_in_meV_per_atom": -617}, "notes_on_the_results": {"notes": ["Learned potentials relaxed the crystal again, with its symmetry kept, so the structure and all values here come from their relaxations and not from DFT's. They give no moments and no gap. This is PET-MAD's structure.", "Relaxed MgI₂: space group P-3m1, 3 atoms in the primitive cell, 35.63 Å³ per atom, 4.32 g/cm³", "{\"group\": \"P-3m1\", \"cell\": {\"a\": 4.176, \"c\": 7.077}, \"sites\": [[\"Mg\", \"1a\", 0, 0, 0], [\"I\", \"2d\", \"1/3\", \"2/3\", 0.2349]]}", "Neighbours: Mg has 6 I at 2.93 Å [MgI₆ octahedron]. I has 3 Mg at 2.93 Å.", "The strongest bonds, judged by their lengths, form layers, and the shortest contact between those is I–I at 4.46 Å.", "PET-MAD | r²SCAN | P-3m1 | 35.63 | −1.235 | −617 | 1", "MACE-MPA-0 | PBE | P-3m1 | 43.62 | −1.064 | −496 | 0", "Each potential's energies are on its own scale. It relaxed the elements too, and the listed phases that were likeliest to compete: one compound of another formula and 2 other structures of this formula. In PET-MAD the energy above these competing phases is −617 meV per atom, which is the height above the mixture. The crystal lies within 5 meV per atom of the lowest other listed structure in that potential, which counts as a tie.", "PET-OMATPES and PET-OMat gave no structure, since the crystal's parts lie further apart than they can feel. Given the above, the following numbers count as no result, and can be far off. PET-OMATPES, which ended with a gap too wide for it to feel across, gave a volume of 36.04 Å³ per atom, a formation energy of −1.238 eV per atom, a height of −623 meV per atom above the lowest mixture and a height of 0 meV per atom above the formula's lowest other listed structure. PET-OMat, which ended with a gap too wide for it to feel across, gave a volume of 38.37 Å³ per atom, a formation energy of −1.059 eV per atom, a height of −495 meV per atom above the lowest mixture and a height of 0 meV per atom above the formula's lowest other listed structure.", "In each potential, the lowest mixture is 89% MgI₃ (from the Materials Project, space group P6_3/mmc) and 11% elemental Mg (space group P6_3/mmc), by atoms. In each potential, the formula's lowest other listed structure is MgI₂ (structure by analogy, space group R-3m).", "Relaxing the crystal took 12 steps in PET-MAD and 22 steps in MACE-MPA-0."]}, "run_times": {"this_calculation": ["The learned potentials MACE-MPA-0, PET-MAD, PET-OMat and PET-OMATPES, relaxation in each, 8 runs: from 22 s (3 atoms) to 37 s (12 atoms) on 4 vCPUs, summing to 3.5 min."]}}